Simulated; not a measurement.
{"formula": "Rb5PaSe5", "space_group": "C2/m", "property": "relaxed structure and formation energy", "method": {"name": "r²SCAN+rVV10", "program": "dft", "known_error": "On compounds of Pa to Cm in our tests, with or without rVV10, it missed over 50 measured formation enthalpies by 0.07 to 0.08 eV per atom and 147 volumes by 2.2% on average. Its competing phases and elements may have used any of our builds. Put on one zero, their energies agreed within 0.13 meV per atom in nine of ten, but about one magnetic run in fifty ended in another state."}, "notes": ["A learned potential took the relaxation's first steps, and DFT finished it. No distortion of lower symmetry was looked for, except any that an order of spins or orbitals brings, so the crystal may be unstable against one.", "The values with spin–orbit coupling rest on a further run, with no atom moved. All the others leave it out. With Pa to Cm we haven't tested the coupling's effect on the formation energy against measurement, and it can differ much between functionals and between programs.", "The hull is built from a list of measured and predicted phases of these elements, in the same method. Most of those were relaxed by a learned potential and then loosely by DFT, which in a few left the potential's cell as it was.", "In our tests the cohesive energies of Th to Cm missed by up to 1 eV per atom.", "A label such as Rb1 counts that element's sites, in the structure's order.", "The formation energy is relative to bcc Rb, tetragonal Pa and trigonal Se.", "Our list of phases has no other structure of this formula, so none was compared.", "Few compounds of Pa have been made, so a missing competing phase is likelier than usual.", "Protactinium has no stable isotope, so this crystal is radioactive.", "The gap in r²SCAN+rVV10 is typically 20 to 30% too narrow, by our tests.", "With spin–orbit coupling a gap in r²SCAN+rVV10 is usually too narrow, so it needn't be nearer the real one than the gap without."], "structure": {"cell": {"a": 15.597, "b": 6.248, "c": 9.142, "beta": 110.53}, "sites": [["Rb", "2a", 0, 0, 0], ["Rb", "4i", 0.2982, 0, 0.1933], ["Rb", "4i", 0.3289, 0, 0.6697], ["Pa", "2c", 0, 0, 0.5], ["Se", "2d", 0, 0.5, 0.5], ["Se", "4i", 0.1318, 0, 0.3674], ["Se", "4i", 0.1365, 0, 0.7929]], "relaxed_in": "r²SCAN+rVV10", "before_relaxation": {"source": "a calculated one from the Open Quantum Materials Database", "space_group": "C2/m", "cell": {"a": 15.765, "b": 6.332, "c": 9.313, "beta": 109.19}, "sites": [["Rb", "2a", 0, 0, 0], ["Rb", "4i", 0.3034, 0, 0.1909], ["Rb", "4i", 0.3239, 0, 0.6519], ["Pa", "2c", 0, 0, 0.5], ["Se", "2d", 0, 0.5, 0.5], ["Se", "4i", 0.128, 0, 0.3584], ["Se", "4i", 0.1345, 0, 0.7828]]}}, "values": {"formation_energy_eV_per_atom": -1.438, "energy_above_hull_meV_per_atom": 63, "cohesive_energy_eV_per_atom": 3.67, "band_gap_eV": 1.74, "gap_is_direct": true, "least_direct_gap_eV": 1.74, "density_g_per_cm3": 4.19, "volume_Å3_per_atom": 37.92, "magnetic_order": "none", "formation_energy_with_spin_orbit_eV_per_atom": -1.444, "band_gap_with_spin_orbit_eV": 1.5, "least_direct_gap_with_spin_orbit_eV": 1.5, "dimensions_of_bonding": 3, "is_polar": false, "nearest_neighbours_Å": {"Pa–Se": 2.73, "Rb–Se": 3.22}, "neighbours": {"Rb1": "4 Se (2 at 3.27 and 2 at 3.31 Å) [RbSe₄ square, angles 73 to 107°]", "Rb2": "5 Se at 3.27 to 3.64 Å [distorted RbSe₅ square pyramid]", "Rb3": "5 Se at 3.22 to 3.56 Å", "Pa": "6 Se (2 at 2.73, 2 at 2.78 and 2 at 3.12 Å) [PaSe₆ octahedron, uneven bonds]", "Se1": "2 Pa at 3.12 Å and 4 Rb (2 at 3.40 and 2 at 3.53 Å)", "Se2 and Se3": "1 Pa at 2.73 to 2.78 Å and 5 Rb at 3.22 to 3.64 Å"}, "lowest_mixture_of_other_formulas": [{"formula": "Rb3PaSe4", "space_group": "P2/c", "share_of_atoms": 0.727, "formation_energy_eV_per_atom": -1.59, "structure_is_by_analogy": true}, {"formula": "Rb2Se", "space_group": "Pnma", "share_of_atoms": 0.273, "formation_energy_eV_per_atom": -1.264, "structure_is_by_analogy": true}], "energy_above_that_mixture_meV_per_atom": 63}, "notes_on_the_results": {"notes": ["Through its 6 Se, Pa shares corners with 2 Pa (Pa–Se–Pa 180°). That count leaves out Rb.", "The Rb₂Se in the mixture lies 3 meV per atom below a measured form, which is in space group Fm-3m (COD 1535077).", "No moments survive from a start with parallel spins.", "The band gap is direct, at the zone-boundary point k = (0.5, 0.5, 0). The valence bands are as high at the zone-boundary point k = (1, 0, −0.5), to within 0.01 eV. The conduction bands are as low at the zone-boundary point k = (0.5, 0.5, −0.5), to within 0.01 eV. Here k is in the reciprocal axes of the conventional cell."]}, "run_times": {"relaxation_and_ground_state": ["The learned potential PET-MAD, first guess at the structure, which DFT may not use (11 atoms): 13 s on 4 vCPUs (Intel Xeon).", "r²SCAN+rVV10 single point, 2 runs (11 atoms): 16 s (16 k-points) and 48 s (30 k-points, spin-polarised) on 4 vCPUs (Intel Xeon).", "r²SCAN+rVV10 relaxation, 2 runs (11 atoms): 17 s (30 k-points, 6 steps) and 19 s (96 k-points, 2 steps) on 16 vCPUs (Intel Xeon).", "r²SCAN+rVV10 single point with band energies, 2 runs (11 atoms, 30 k-points): 7 s (bands at 75 k-points) and 17 s (bands at 61 k-points) on 16 vCPUs.", "r²SCAN+rVV10 single point with band energies (11 atoms, 30 k-points, bands at 10 k-points): 29 s on 4 vCPUs (Intel Xeon).", "r²SCAN+rVV10+SOC single point with band energies, 2 runs (11 atoms, 16 k-points): 9 s (with a search for the band edges over many further k-points) and 18 s (bands at 10 k-points) on 16 vCPUs.", "Together these used 30 vCPU-minutes."]}}